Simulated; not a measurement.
{"formula": "Ca2MnCrN4", "space_group": "Pmmn", "property": "electronic permittivity and Born charges", "method": {"name": "HSE06 perturbation theory, with the ions held, on the structure from r²SCAN, in its magnetic order", "program": "dft", "known_error": "In our tests of HSE06 on 15 magnetic insulators, beside four in which it gave no value or didn't finish, the electronic permittivity was typically 6% from the measured one, and no crystal's mean error was much over 10%, except in two compounds of Eu, whose values were 20 and 51% too high."}, "notes": ["HSE06, or a U, can also open a gap in a crystal that is really a metal, and an insulator's response then doesn't apply to it.", "The indices and the reflectance, at normal incidence, hold well below the gap and above the vibrations, and the polarisability is by Clausius and Mossotti's relation. A single permittivity is a mean over directions, and the single index and the reflectance follow from the mean electronic permittivity. The principal indices are listed lowest first, and the birefringence is their spread.", "Tensors have x along a and y in the plane of a and b, and a Born tensor is that of the atom at its site's listed position, with a row for each direction of the field. An element's sites are numbered in the structure's order.", "The remaining notes are on the crystal's structure and ground state.", "r²SCAN can give a metal moments that are too large, or that the real one lacks, and can choose the wrong order."], "caution": "Some of these results are doubtful; see the notes after them.", "structure": {"origin_choice": 2, "cell": {"a": 5.526, "b": 6.746, "c": 5.696}, "sites": [["Ca", "4e", 0.25, 0.497, 0.2302], ["Mn", "2a", 0.25, 0.25, 0.7675], ["Cr", "2b", 0.25, 0.75, 0.7974], ["N", "4e", 0.25, 0.5273, 0.6423], ["N", "4f", -0.0051, 0.25, 1.0107]], "relaxed_in": "r²SCAN", "starting_structure": "a calculated one from the Alexandria database"}, "values": {"electronic_permittivity": 7.98, "refractive_index": 2.82, "principal_refractive_indices": [2.551, 2.872, 3.031], "birefringence": 0.48, "reflectance_below_the_gap": 0.228, "electronic_polarisability_Å3_per_formula_unit": 17.7, "electronic_permittivity_tensor": [[8.25, 0, 0], [0, 9.18, 0], [0, 0, 6.51]], "born_charges_e": [{"site": "Ca", "mean": 2.39, "tensor": [[2.52, 0, 0], [0, 2.11, 0.17], [0, -0.53, 2.55]]}, {"site": "Mn", "mean": 2.15, "tensor": [[2.37, 0, 0], [0, 2.83, 0], [0, 0, 1.26]]}, {"site": "Cr", "mean": 3.97, "tensor": [[4.36, 0, 0], [0, 4.91, 0], [0, 0, 2.65]]}, {"site": "N1", "mean": -2.84, "tensor": [[-1.51, 0, 0], [0, -4.61, -2.03], [0, -0.89, -2.39]]}, {"site": "N2", "mean": -2.62, "tensor": [[-4.37, 0, 2.11], [0, -1.37, 0], [0.88, 0, -2.11]]}]}, "ground_state": {"method": "r²SCAN", "program": "dft", "energy_above_hull_meV_per_atom": 81, "magnetic_order": "antiferromagnetic"}, "notes_on_the_results": {"notes": ["The crystal has no gap in r²SCAN, and a separate run found one of 1.03 eV in HSE06.", "Where the gap without exact exchange is narrow or closed, as it is here, HSE06's electronic permittivity can be far off.", "The structure's stability wasn't tested in HSE06. In r²SCAN+U a vibration at Γ is imaginary, at 61i cm⁻¹.", "The remaining notes are on the crystal's structure and ground state.", "The ground state's bands, in r²SCAN, touch or overlap only slightly, and that functional can close a real gap."]}, "run_times": {"this_property": ["HSE06 single point (16 atoms, 36 k-points, spin-polarised): 27 s on 16 vCPUs (AMD EPYC).", "HSE06 DFPT permittivity and Born charges with their ground state (16 atoms, 36 k-points, further k-points of its own for the field's response, spin-polarised): 13 min on 32 vCPUs (Intel Xeon).", "Together these used 7.1 vCPU-hours."]}}